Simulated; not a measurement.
{"formula": "MgZn3Se4", "space_group": "P-43m", "property": "a dopant's or impurity's charge states, levels and formation energy", "of": {"defect": "S on Se's site"}, "series": ["Guests on Se's site in MgZn3Se4 (P-43m)", "S on Se's site in different crystals"], "results": {"r²SCAN": {"method": {"name": "r²SCAN supercell at one k-point, searched from several starting structures in PBEsol, corrected for its size, and set against HSE06's band edges, with the energies of the states that are stable or nearly so from a larger supercell of 96 atoms", "program": "VASP 6.6.1 for the supercells and the alignment of the band edges, and our DFT code for the host's permittivities, gap in HSE06 and competing phases, with our own scripts for the search, the relaxations and the size correction", "known_error": "As it's run here, against 16 measured levels of s and p elements on a site (12 in Si or Ge), this method was 0.09 eV off on average, or 7% of the gap (34% at worst), where guessing mid-gap is 31% off. That passed our mark. It gave no value for 2 more. The tests of the method as it's run here weren't blind: the calculation, and our rules for which values count, were refined after results on those cases had been seen, though nothing was fitted to them. Formation energies were checked only for 8 interstitial 3d metals in Si, and were 0.43 eV (16%) from measured ones on average, and mostly too low.", "formation_energies": "They are VASP's, all lowered by 0.04 eV, which is our DFT code's difference from it on single points at a charge of 0, each with its own elements. That is because VASP's PAW files here are lighter."}, "values": {"host_band_gap_in_HSE06_eV": 2.64, "stable_charges": [0], "transition_levels": [], "formation_energy_with_fermi_level_at_valence_band_top_eV": {"+2": 1.15, "0": 0.17}, "formation_energy_with_fermi_level_in_mid_gap_eV": 0.17, "growth_for_these_energies": {"favours_the_defect": "most", "chemical_potentials_from_elements_at_0_K_eV": {"S": -0.44, "Se": -0.04}, "in_equilibrium_with": ["the phases into which the crystal would decompose, in its place", "solid MgSe from the Materials Project", "solid MgS from the Materials Project"]}}, "bader_charges": {"method": "Bader's partition of r²SCAN's density in our DFT code, on VASP's structures and spins, in units of e. They are usually much smaller than formal charges.", "by_the_cell's_charge": {"0": {"guest": -1.14, "atom_that_it_replaces": -1.04, "nearest_neighbours": [{"element": "Mg", "count": 1, "mean_charge": 1.65, "in_the_perfect_crystal": 1.64}, {"element": "Zn", "count": 3, "mean_charge": 0.88, "in_the_perfect_crystal": 0.84}]}}}, "second_code": {"method": "Our DFT code repeated the stable states in r²SCAN as single points on VASP's structures and spins, with its own PAW files and its own energies of the elements. It then searched each for a lower electronic state, with the spin free and the atoms held. The structures, the band edges, any change in a larger supercell and any hydrogen-like estimate are taken from the first calculation, so those aren't checked.", "formation_energy_from_the_elements_in_mid_gap": {"VASP_eV": -0.2, "dft_eV": -0.23, "difference_as_percent": -19.3}, "search_by_charge": {"0": "It found no state more than 0.05 eV lower."}}}, "HSE06": {"method": {"name": "HSE06 supercell at one k-point, with the atoms relaxed from where r²SCAN left them after a search in PBEsol, and corrected for its size, with r²SCAN's changes of energy in a larger supercell of 96 atoms", "program": "Our DFT code, after the semilocal runs in VASP 6.6.1, with our own scripts for the search, the relaxations and the size correction", "known_error": "As it's run here, against 18 measured levels of s and p elements on a site (13 in Si or Ge), this method was 0.08 eV off on average, or 9% of the gap (36% at worst), and mostly too high, where guessing mid-gap is 32% off. That passed our mark. The tests of the method as it's run here weren't blind: the calculation, and our rules for which values count, were refined after results on those cases had been seen, though nothing was fitted to them."}, "values": {"host_band_gap_eV": 2.64, "stable_charges": [0], "transition_levels": []}}, "DD-RSH-CAM": {"method": {"name": "DD-RSH-CAM supercell at one k-point, with the atoms relaxed from where r²SCAN left them after a search in PBEsol, and corrected for its size, with r²SCAN's changes of energy in a larger supercell of 96 atoms", "program": "Our DFT code, after the semilocal runs in VASP 6.6.1, with our own scripts for the search, the relaxations and the size correction", "known_error": "As it's run here, against 16 measured levels of s and p elements on a site (13 in Si or Ge), this method was 0.10 eV off on average, or 10% of the gap (42% at worst), and mostly too high, where guessing mid-gap is 31% off. That passed our mark. It gave no value for 2 more. The tests of the method as it's run here weren't blind: the calculation, and our rules for which values count, were refined after results on those cases had been seen, though nothing was fitted to them."}, "values": {"host_band_gap_eV": 3.37, "stable_charges": [0], "transition_levels": []}}}, "agreement": "The functionals r²SCAN, HSE06 and DD-RSH-CAM agree that this defect stays neutral, with no donor or acceptor level. These results aren't independent: the hybrids start from r²SCAN's structures and spins, or from each other's, and try no other charge, and r²SCAN takes HSE06's band edges.", "formation_energy_from_the_elements_in_mid_gap": {"about": "The guest comes from its element at 0 K, and any atom that it replaces returns to its own, so no compound limits their chemical potentials. The Fermi level is in the middle of HSE06's gap, and each method has its own lowest charge there. The elements have r²SCAN's structures and magnetic orders in each method, but for weak moments and moves worth under 0.05 eV, and any change that r²SCAN found in a larger supercell is added in each. Unless it's noted otherwise, the r²SCAN and rev-vdW-DF2 values are VASP's, shifted by our DFT code's difference from it on single points in r²SCAN. The HSE06 value comes from the same code and supercells as its levels, with no dispersion forces. The rev-vdW-DF2 value comes from single points in VASP on r²SCAN's structures and spins, at each charge within 0.5 eV of the lowest in r²SCAN. HSE06's and rev-vdW-DF2's formation energies haven't been checked against measurements.", "r²SCAN": {"program": "VASP, shifted towards our DFT code", "charge": 0, "energy_eV": -0.23}, "HSE06": {"program": "our DFT code", "charge": 0, "energy_eV": -0.21, "by_charge_with_fermi_level_at_valence_band_top_eV": {"0": -0.21}}, "rev-vdW-DF2": {"program": "VASP, shifted towards our DFT code", "charge": 0, "energy_eV": -0.35}, "agreement": {"on_the_sign": "they agree", "spread_eV": 0.14, "spread_as_percent_of_the_mean_size": 53}}, "explaining_quantities": {"about": "These are for the first supercell, and the charges that came out stable, except those whose energy is only an estimate. Each functional relaxes from the last one's structure, and stops once it's predicted to gain under 8 meV more (16 in r²SCAN, after its first step), so distances may be a few hundredths of an Å off its own minimum, or still the last one's. One k-point can split bonds that should be equal, by as much as 6% for a soft centre in a narrow gap, and so a splitting of that size doesn't show a real distortion. A guest's move off its site may be false too. Orbitals are Kohn–Sham ones at the supercell's one k-point, which misses the band edges, and count from that functional's own valence-band top with no correction for the cell's charge, so they aren't transition levels. The nearest atoms needn't all be bonded.", "host_band_edges_on_r²SCAN's_structure_with_the_mean_potentials_aligned": {"r²SCAN": {"valence_band_top_eV": 0.0, "conduction_band_bottom_eV": 2.12}, "HSE06": {"valence_band_top_eV": -0.35, "conduction_band_bottom_eV": 2.29}}, "host_static_permittivity_in_r²SCAN_principal_values": [8.8, 8.8, 8.8], "r²SCAN": {"moments_and_shares": "within VASP's atomic spheres", "nearest_atoms_of_the_replaced_atom_Å": {"Zn": [2.46, 2.46, 2.47], "Mg": [2.54]}, "by_charge": {"0": {"no_atom_moved_in_this_functional": true, "nearest_atoms_Å": {"Zn": [2.37, 2.37, 2.37], "Mg": [2.45]}, "guest_off_its_site_Å": 0.01, "largest_move_of_a_host_atom_Å": 0.1, "the_cell's_moment_μB": 0, "highest_filled_orbital": {"eV": -0.42, "percent_on_the_guest": 0}, "lowest_empty_orbital": {"eV": 3.56, "percent_on_the_guest": 4}}}}, "HSE06": {"moments_and_shares": "Hirshfeld's and Voronoi's, in our DFT code", "nearest_atoms_of_the_replaced_atom_Å": {"Zn": [2.46, 2.46, 2.47], "Mg": [2.54]}, "by_charge": {"0": {"nearest_atoms_Å": {"Zn": [2.37, 2.38, 2.38], "Mg": [2.44]}, "guest_off_its_site_Å": 0.0, "largest_move_of_a_host_atom_Å": 0.1, "the_cell's_moment_μB": 0, "highest_filled_orbital": {"eV": -0.44, "percent_on_the_guest": 0}, "lowest_empty_orbital": {"eV": 4.16, "percent_on_the_guest": 4}}}}, "DD-RSH-CAM": {"moments_and_shares": "Hirshfeld's and Voronoi's, in our DFT code", "nearest_atoms_of_the_replaced_atom_Å": {"Zn": [2.47, 2.47, 2.47], "Mg": [2.53]}, "by_charge": {"0": {"no_atom_moved_in_this_functional": true, "nearest_atoms_Å": {"Zn": [2.37, 2.38, 2.38], "Mg": [2.43]}, "guest_off_its_site_Å": 0.01, "largest_move_of_a_host_atom_Å": 0.1, "the_cell's_moment_μB": 0, "highest_filled_orbital": {"eV": -0.42, "percent_on_the_guest": 0}, "lowest_empty_orbital": {"eV": 4.87, "percent_on_the_guest": 4}}}}}, "structure": {"host": {"relaxed_in": "r²SCAN", "relaxed_by": "our DFT code", "cell": {"a": 5.738}, "sites": [["Mg", "1a", 0, 0, 0], ["Zn", "3c", 0, 0.5, 0.5], ["Se", "4e", 0.2562, 0.2562, 0.2562]], "starting_structure": "an ordered model of a disordered alloy, made by putting other elements into a structure from the Materials Project or the Crystallography Open Database and relaxing it with the learned potential PET-OMat"}, "defect_in_r²SCAN": {"supercell_vectors_Å": [[-5.738, -5.738, 5.738], [-5.738, 5.738, 5.738], [-5.738, 0.0, -11.475]], "the_16_nearest_atoms_from_the_guest_by_charge_Å": {"0": [["Zn", -1.42, 1.33, 1.34], ["Zn", 1.34, 1.34, -1.42], ["Zn", 1.34, -1.42, 1.34], ["Mg", -1.42, -1.4, -1.42], ["Se", -0.01, 2.77, 2.77], ["Se", 2.77, 2.78, -0.01], ["Se", 2.77, -0.01, 2.77], ["Se", -0.02, -2.91, 2.78], ["Se", 2.78, -2.92, -0.01], ["Se", -0.01, 2.78, -2.92], ["Se", -2.93, 0.0, 2.78], ["Se", -2.93, 2.78, -0.01], ["Se", 2.77, 0.0, -2.93], ["Se", -0.02, -2.92, -2.93], ["Se", -2.92, -2.92, -0.02], ["Se", -2.93, -0.01, -2.93]]}}}, "notes": {"on all the methods": ["Charges from +2 to −2 were calculated, in a supercell of 48 atoms whose images lie 9.9 Å apart. There, at one mean-value k-point, away from Γ, VASP relaxed 28 defect structures with PBEsol, and then, with r²SCAN, the best at each charge that the defect held. A relaxation stops, often at its first step in the second functional, once it is predicted to gain under 4 meV more in the first or 8 meV in the second (16 after its first step), and that gain is counted. One that runs out of steps may have up to 50 meV left. The size correction (after Kumagai and Oba) uses a static permittivity of 8.8. Of the structures in PBEsol, 4 began from random distortions, at a charge of 0. Where PBEsol left other forms near the best there, the lowest few were relaxed in r²SCAN too. Last, one in PBEsol began from the best structure of a nearby charge. That stage found no clearly lower state that is counted.", "An electron that might trap itself beside it wasn't sought.", "Only the nearest neighbours are listed, so longer bonds may be left out.", "Every value leaves out spin–orbit coupling, which in r²SCAN narrows the host's gap by 0.12 eV (6%).", "The host was relaxed with its symmetry kept. On a coarser k-mesh that both codes took, VASP's gap with the supercell's PAW files differs from our DFT code's in HSE06 by −0.017 eV (−0.7%), and in DD-RSH-CAM by −0.040 eV (−1.2%).", "DD-RSH-CAM's share of exact exchange comes from the electronic permittivity in r²SCAN, and wasn't made self-consistent. Fitted to the screening in the random-phase approximation on r²SCAN's bands, its inverse range is 1.21 Å⁻¹.", "The search can still miss a lower structure. In 91 settled defects of a random sample, twelve further random starting structures at each charge that they held lowered the least energy at some Fermi level by over 0.1 eV in 11, in r²SCAN's first supercell. The median of those falls was 0.4 eV (17% of the gap), and the largest 1.9 eV. Counting unstable charges too, 27 of 424 states fell by over 0.1 eV. This record's values include no such further random structures.", "To scale any error here, 0.1 eV is 3.8% of this crystal's gap in HSE06. The tests and other runs of ours that the methods' notes cite mostly used earlier builds of the programs."], "on r²SCAN": ["Aligned by the mean electrostatic potential, HSE06's valence-band top lies 0.35 eV below r²SCAN's, and its conduction-band bottom 0.17 eV above r²SCAN's, whose gap is 2.12 eV with the supercell's settings. Unless it is said below, a deep level stays put while those edges move, so its depth changes by that edge's shift.", "With r²SCAN, VASP also relaxed the states that are stable or nearly so in a larger supercell, of 96 atoms whose images lie 14.1 Å apart, and corrected them likewise. That changed their energies by −0.01 eV at 0. The results include those changes, while the structures are the first cell's. Any other charge takes the change of the nearest one that was repeated. Counting from the valence-band top, the first cell alone gave no level in the gap.", "The defect is neutral at every Fermi level, with no level in the gap. No positive state was found to be stable in the gap (though the crossing (+2/0) lies only 0.49 eV inside the valence band).", "At a charge of 0, it has 3 Zn at 2.37 Å and 1 Mg at 2.45 Å, where Se had 3 Zn at 2.46 Å and 1 Mg at 2.55 Å.", "These energies put the crystal 14 meV per atom above its competing phases of other formulas, which is within the functional's error, so it is taken as level with them, which narrows the chemical potentials' range or fixes them.", "With the Fermi level at the valence-band top, the formation energy is 7.57 eV at a charge of −2. By these runs that charge is never stable, and in a larger cell the defect may not keep it.", "HSE06 often makes so wide a gap too narrow, by a few tenths of an eV or, in the widest, by over 2 eV, so levels may lie further from one edge or both than is given, and one just inside the true gap may be missed. The edges' error also passes into the formation energies of charged states, and of those with a shallow or localised carrier.", "The chemical potentials rest on energies at 0 K in r²SCAN, by our DFT code, of the elements, the host and any competing phases, each relaxed within its symmetry and searched for lower magnetic states in small cells. Those phases were picked from lists of known and predicted crystals by earlier calculations and learned potentials' estimates, so one may have been missed. Unmeasured cells that seem to be only the host with a little of the guest weren't counted.", "The formation energy depends only on the difference between the two chemical potentials, and other pairs may give the same."], "on HSE06": ["Our DFT code then relaxed the perfect cell and three of the defect's structures in HSE06, on the same lattice. The perfect cell's atoms hardly moved. The valence-band top and the gap of 2.64 eV are HSE06's by our DFT code for the crystal's own cell, whose atoms were relaxed likewise, but on a k-mesh and with its symmetry kept. That hardly changed the gap.", "At each structure's end our DFT code searched for a lower electronic state, with the net spin free. The atoms were held in that search, so it can miss a state that is lower only once they have moved. For the states that count it found none more than 0.03 eV lower.", "With r²SCAN, VASP also relaxed the states that are stable or nearly so in a larger supercell, of 96 atoms whose images lie 14.1 Å apart, and corrected them likewise. That changed their energies by −0.01 eV at 0. HSE06 wasn't run in that cell, and its energies at those charges are given the same changes. Any other charge takes the change of the nearest one that was repeated.", "The defect is neutral at every Fermi level, with no level found in the gap. No positive state was found to be stable in the gap (though the crossing (+2/0) lies only 0.42 eV inside the valence band). No negative state was found to be stable in the gap.", "Counting from the valence-band top, the study from r²SCAN's energies, in the same gap, has no level in the gap.", "At a charge of 0, it has 3 Zn at 2.38 Å and 1 Mg at 2.44 Å, where Se had 3 Zn at 2.46 Å and 1 Mg at 2.55 Å.", "The defect's own relaxation in HSE06 gained 0.01 eV at +2, 0.00 eV at 0 and 0.02 eV at −2.", "HSE06 often makes so wide a gap too narrow, by a few tenths of an eV or, in the widest, by over 2 eV, so levels may lie further from one edge or both than is given, and one just inside the true gap may be missed."], "on DD-RSH-CAM": ["Our DFT code then relaxed the perfect cell and three of the defect's structures in DD-RSH-CAM, on the same lattice. The perfect cell's atoms moved by up to 0.02 Å, which gained 0.03 eV, and the defect's structures were given the same moves beforehand. The valence-band top and the gap of 3.37 eV are DD-RSH-CAM's by our DFT code for the crystal's own cell, whose atoms were relaxed likewise, but on a k-mesh and with its symmetry kept. That widened the gap by 0.01 eV. DD-RSH-CAM's share of exact exchange falls from 100% at short range to 17% at long range, which is the inverse of the crystal's electronic permittivity, and is half way between at 0.4 Å.", "At each structure's end our DFT code searched for a lower electronic state, with the net spin free. The atoms were held in that search, so it can miss a state that is lower only once they have moved. For the states that count it found none more than 0.03 eV lower.", "With r²SCAN, VASP also relaxed the states that are stable or nearly so in a larger supercell, of 96 atoms whose images lie 14.1 Å apart, and corrected them likewise. That changed their energies by −0.01 eV at 0. DD-RSH-CAM wasn't run in that cell, and its energies at those charges are given the same changes. Any other charge takes the change of the nearest one that was repeated.", "The defect is neutral at every Fermi level, with no level found in the gap. No positive state was found to be stable in the gap (though the crossing (+2/0) lies only 0.15 eV inside the valence band). No negative state was found to be stable in the gap.", "Counting from the valence-band top, the study from r²SCAN's energies, in HSE06's gap of 2.6 eV, has no level in the gap.", "At a charge of 0, it has 3 Zn at 2.38 Å and 1 Mg at 2.43 Å, where Se had 3 Zn at 2.47 Å and 1 Mg at 2.53 Å.", "At a charge of +2 it can rearrange, but the best such structure that was found misses being stable by 0.29 eV where it comes nearest: it has 1 Se at 2.26 Å, 1 Mg at 2.46 Å and 2 Zn at 2.49 Å, where Se had 3 Zn at 2.47 Å and 1 Mg at 2.53 Å (of which 1 Zn is now 4.08 Å away), and lies 1.0 Å off the site, and one Se atom has moved 1.0 Å towards the defect's site.", "The defect's own relaxation in DD-RSH-CAM gained 0.02 eV at +2, 0.00 eV at 0 and 0.04 eV at −2."]}, "run_times": ["HSE06 single point, with a search for lower states, in our DFT code (48 atoms): 113 s on 8 vCPUs (AMD EPYC).", "HSE06 relaxation, with a search for lower states, in our DFT code, 4 runs (48 atoms): 54 to 518 s each on 8 vCPUs (AMD EPYC, Intel Xeon).", "HSE06 band edges of the host in our DFT code (8 atoms): 8 s on 16 vCPUs (AMD EPYC).", "HSE06 relaxation of the host's own cell in our DFT code (8 atoms): 14 s on 8 vCPUs (AMD EPYC).", "HSE06 band edges of the host in our DFT code (8 atoms): 13 s on 8 vCPUs (AMD EPYC).", "DD-RSH-CAM single point, with a search for lower states, in our DFT code (48 atoms): 151 s on 8 vCPUs (AMD EPYC).", "DD-RSH-CAM relaxation, with a search for lower states, in our DFT code, 4 runs (48 atoms): 108 to 733 s each on 8 vCPUs (AMD EPYC, Intel Xeon).", "DD-RSH-CAM band edges of the host in our DFT code (8 atoms): 13 s on 16 vCPUs (AMD EPYC).", "DD-RSH-CAM relaxation of the host's own cell in our DFT code (8 atoms): 32 s on 8 vCPUs (Intel Xeon).", "DD-RSH-CAM band edges of the host in our DFT code (8 atoms): 18 s on 8 vCPUs (Intel Xeon).", "HSE06 single point of a reference in our DFT code, 2 runs (3 to 32 atoms): 17 to 44 s each on 8 vCPUs (AMD EPYC).", "r²SCAN single point, with a search for lower states, in our DFT code, 2 runs (48 atoms): 39 to 40 s each on 8 vCPUs (AMD EPYC).", "r²SCAN single point of a reference in our DFT code, 2 runs (3 to 32 atoms): 3 to 7 s each on 8 vCPUs (AMD EPYC)."]}